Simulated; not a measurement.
{"formula": "Ag2VO2(PO4)", "space_group": "C2/m", "property": "surface energy and band edges", "of": {"face": "(1 0 0)", "termination": "O, with O at 1.25 Å beneath it as cut"}, "method": {"name": "r²SCAN on a slab, with HSE06 for the band edges that are marked so", "program": "dft", "known_error": "In our tests on ten faces, ionisation energies were on average 0.4 eV off in HSE06 and 0.8 in r²SCAN, and up to 1.1 and 1.7 too low (MgO), and seven faces' affinities 0.3 and 0.4 eV off on average, and up to 0.9 and 1.2; the surface energy is untested."}, "notes": ["The band edges are the crystal's own, and leave out the face's states in the gap.", "The cut isn't flat, but goes round some atoms.", "The slab is bare and stoichiometric. A learned potential (PET-OMat) chose its cut and starting positions, from which r²SCAN relaxed it, with its middle held. A reconstruction may have been missed.", "The remaining notes are on the crystal's structure and ground state.", "r²SCAN puts Cu's and Ag's filled d levels too high, so such a compound's gap is typically 0.8 to 1.5 eV too narrow, and can close."], "values": {"surface_energy_J_per_m2": 0.42, "ionisation_energy_eV": 7.37, "electron_affinity_eV": 5.37, "ionisation_energy_hse06_eV": 8.19, "electron_affinity_hse06_eV": 4.92, "gap_at_face_eV": 1.73, "filled_surface_states_above_valence_top_eV": 0.27, "tensile_surface_stress_averaged_over_directions_N_per_m": 0.2, "outer_atoms_move_out_from_slab_middle_A": {"O": -0.21}}, "structure": {"cell": {"a": 12.331, "b": 6.251, "c": 6.332, "beta": 90.43}, "sites": [["Ag", "8j", 0.1184, 0.2443, 0.1167], ["V", "4i", 0.3838, 0, 0.4111], ["P", "4i", 0.1523, 0, 0.6488], ["O", "4i", 0.0945, 0, 0.8614], ["O", "4i", 0.2769, 0, 0.678], ["O", "4i", 0.2979, 0, 0.2153], ["O", "4i", 0.4934, 0, 0.7062], ["O", "8j", 0.1186, 0.1983, 0.519]], "relaxed_in": "r²SCAN", "starting_structure": "a measured one from the Crystallography Open Database", "slab": {"atoms": 60, "thickness_A": 18.5, "surface_cell": {"a": 6.25, "b": 6.33, "gamma": 90.0}}}, "ground_state": {"method": "r²SCAN", "program": "dft", "energy_above_hull_meV_per_atom": 0, "magnetic_order": "none"}, "notes_on_the_results": {"notes": ["The cut breaks 10.1 Ag–O (2.39 Å) and 5.1 V–O (2.30 Å) bonds per nm², besides 10.1 Ag–O (3.04 Å) contacts, for the two new faces together."]}, "run_times": {"this_property": ["The learned potential PET-OMat, first guess at the structure, which DFT may not use (20 atoms): 10 s on 4 vCPUs (AMD EPYC).", "The learned potential PET-OMat, screening and relaxations of candidate slabs, 3 runs (at most 128 atoms): from 4.1 min (1 face) to 22 min (14 faces) on 16 vCPUs (AMD EPYC), summing to 34 min.", "r²SCAN relaxation in a fixed cell, 4 runs (9 k-points, cell with vacuum): from 34 s (60 atoms, 8 steps) to 88 s (100 atoms, 10 steps) on 16 vCPUs (AMD EPYC), summing to 3.7 min.", "r²SCAN relaxation in a fixed cell, 2 runs (9 k-points, cell with vacuum): 4 s (40 atoms, 10 steps) and 5 s (60 atoms, 8 steps) on one H100 GPU.", "r²SCAN single point, 4 runs (16 k-points, cell with vacuum): from 22 s (60 atoms) to 56 s (100 atoms) on 16 vCPUs (AMD EPYC), summing to 2.6 min.", "r²SCAN single point, 8 runs: from 9 s (20 atoms, 4×4×4 k-mesh) to 3.5 min (60 atoms, 16 k-points, cell with vacuum) on 4 vCPUs, summing to 7.9 min.", "r²SCAN single point with band energies, 3 runs (16 k-points, cell with vacuum): from 47 s (60 atoms, bands at 16 k-points) to 90 s (100 atoms, bands at 15 k-points) on 16 vCPUs (AMD EPYC), summing to 3.5 min.", "r²SCAN single point with band energies (20 atoms, 36 k-points, bands at 1 k-point): 11 s on 4 vCPUs (AMD EPYC).", "HSE06 single point with band energies (20 atoms, 36 k-points, bands at 4 k-points): 22 s on 16 vCPUs (AMD EPYC).", "HSE06 single point, 3 runs (4 k-points, cell with vacuum): from 26 s (40 atoms) to 59 s (60 atoms) on 16 vCPUs (AMD EPYC), summing to 2.3 min.", "Together these used 13 vCPU-hours and 9 s of an H100.", "These runs were for 3 cuts of its faces together."]}}